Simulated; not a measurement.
{"formula": "Nb5Mo4Ni", "space_group": "P4/mmm", "property": "Bader charges", "method": {"name": "r²SCAN, with Bader's analysis of the density", "program": "our DFT code", "known_error": "In our tests on over 100 crystals, our DFT code's and VASP's mean charges of an element differed by 0.01 e in the median, and by about 0.3 e at most, in perchlorates, where our DFT code's match a calculation with all the electrons."}, "notes": ["Sites are numbered by element in the order of the structure's list, and are given only where an element's atoms differ by 0.05 e or more.", "A Bader charge is not an oxidation state: in a salt it's usually smaller, and in an alloy it also counts how the atoms share the space.", "Our own script averages the atoms' charges, and gives any maximum of the density on a bond between two like atoms of a non-metal or metalloid to those atoms.", "Electrons between the atoms, as in an electride, count as an atom's unless the density has a maximum there.", "The remaining notes are on the crystal's structure and ground state.", "r²SCAN can give a metal moments that are too large, or that the real one lacks, and can choose the wrong order."], "structure": {"cell": {"a": 3.221, "c": 15.699}, "sites": [["Nb", "1a", 0, 0, 0], ["Nb", "2g", 0, 0, 0.2053], ["Nb", "2g", 0, 0, 0.4057], ["Mo", "2h", 0.5, 0.5, 0.1022], ["Mo", "2h", 0.5, 0.5, 0.3082], ["Ni", "1d", 0.5, 0.5, 0.5]], "relaxed_in": "r²SCAN", "starting_structure": "a calculated one from the Alexandria database"}, "values": {"mean_charges_e": {"Nb": 0.65, "Mo": -0.58, "Ni": -0.94}, "charges_of_unlike_sites_e": {"Nb1": 0.58, "Nb2": 0.59, "Nb3": 0.75}, "mean_basin_volumes_Å3": {"Nb": 15.0, "Mo": 18.2, "Ni": 15.3}}, "ground_state": {"method": "r²SCAN", "program": "our DFT code", "energy_above_hull_meV_per_atom": 48, "magnetic_order": "antiferromagnetic"}, "run_times": {"this_property": ["Our DFT code, r²SCAN single point with Bader charges, 2 runs (20 atoms, 256 k-points, spin-polarised): 49 to 73 s each on 16 vCPUs (AMD EPYC)."]}}